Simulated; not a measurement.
{"formula": "Na2HoPuTe4", "space_group": "P2/m", "property": "relaxed structure and formation energy", "method": {"name": "r²SCAN+rVV10", "program": "our DFT code", "known_error": "On compounds of Pa to Cm in our tests, with or without rVV10, it missed over 50 measured formation enthalpies by 0.07 to 0.08 eV per atom and 147 volumes by 2.2% on average."}, "notes": ["A learned potential took the relaxation's first steps, and DFT finished it. No distortion of lower symmetry was looked for, except any that an order of spins or orbitals brings, so the crystal may be unstable against one.", "The hull is built from a list of measured and predicted phases of these elements, in the same method. Most of those were relaxed by a learned potential and then loosely by DFT, which in a few left the potential's cell as it was.", "The density takes Pu's mass number as 244.", "A label such as Na1 counts that element's sites, in the structure's order.", "Our list of phases has no other structure of this formula, so none was compared.", "Ho is calculated as trivalent, with its 4f electrons held in the core, so their moment and levels are left out. Its PAW file is pslibrary's, regenerated with an added f projector that was set by agreement with VASP.", "Holding 4f in the core leaves false steps in formation energy from one lanthanide to the next. The energy above the hull mostly cancels these steps. A frozen 4f shell overstates the lanthanides' contraction. In our r²SCAN tests against measured cells, insulators' volumes were typically 2% too large with Pr or Nd and 1 to 2% too small with Dy to Tm, against 0.5% too large with Y, La or Lu.", "A partly filled 5f shell has several states in r²SCAN, and a calculation can end in one that is up to 0.1 eV per atom above the lowest, with another gap and another ranking of the magnetic orders.", "The moments on plutonium are the spins alone, without the orbital moment, which opposes the spin and is usually as large or larger. The real moments on plutonium, and their order, may be quite different, or they may vanish. With five 5f electrons plutonium's real moment is about 1 μB at most, and with six it is zero, so a larger spin here doesn't mean a larger real moment.", "Plutonium has no stable isotope, so this crystal is radioactive.", "With moments on an open 5f shell, the gap in r²SCAN+rVV10 was typically one to two thirds of HSE06's in our tests, both without spin–orbit coupling, which may narrow them.", "r²SCAN+rVV10 can choose the wrong magnetic order, or give one to a crystal that really has none."], "structure": {"cell": {"a": 7.725, "b": 4.429, "c": 7.812, "beta": 109.07}, "sites": [["Na", "1a", 0, 0, 0], ["Na", "1e", 0.5, 0.5, 0], ["Ho", "1f", 0, 0.5, 0.5], ["Pu", "1g", 0.5, 0, 0.5], ["Te", "2m", 0.2387, 0, 0.7354], ["Te", "2n", 0.2474, 0.5, 0.262]], "relaxed_in": "r²SCAN+rVV10", "before_relaxation": {"source": "a calculated one from the Alexandria database", "space_group": "P2/m", "cell": {"a": 7.727, "b": 4.46, "c": 7.948, "beta": 108.97}, "sites": [["Na", "1a", 0, 0, 0], ["Na", "1e", 0.5, 0.5, 0], ["Ho", "1f", 0, 0.5, 0.5], ["Pu", "1g", 0.5, 0, 0.5], ["Te", "2m", 0.2392, 0, 0.7326], ["Te", "2n", 0.2517, 0.5, 0.2671]]}}, "values": {"formation_energy_eV_per_atom": -1.462, "energy_above_hull_meV_per_atom": 1, "band_gap_eV": 0.71, "gap_is_direct": false, "least_direct_gap_eV": 0.89, "density_g_per_cm3": 6.35, "volume_Å3_per_atom": 31.58, "magnetic_order_without_4f_moments": "antiferromagnetic", "kind_of_order_is_decided_in_this_method": true, "net_moment_without_4f_moments_μB_per_formula_unit": 0.0, "dimensions_of_bonding": 3, "is_polar": false, "nearest_neighbours_Å": {"Ho–Te": 3.07, "Pu–Te": 3.13, "Na–Te": 3.19}, "neighbours": {"Na1": "6 Te at 3.19 Å [NaTe₆ octahedron, angles 86 to 94°]", "Na2": "6 Te (4 at 3.24 and 2 at 3.26 Å) [NaTe₆ octahedron, angles 86 to 94°]", "Ho": "6 Te (2 at 3.07 and 4 at 3.08 Å) [HoTe₆ octahedron]", "Pu": "6 Te (4 at 3.13 and 2 at 3.14 Å) [PuTe₆ octahedron]", "Te1": "2 Ho at 3.08 Å, 1 Pu at 3.14 Å and 3 Na (1 at 3.19 and 2 at 3.24 Å)", "Te2": "1 Ho at 3.07 Å, 2 Pu at 3.13 Å and 3 Na (2 at 3.19 and 1 at 3.26 Å)"}, "lowest_mixture_of_other_formulas": [{"formula": "NaHoTe2", "space_group": "R-3m", "share_of_atoms": 0.5, "formation_energy_eV_per_atom": -1.561, "structure_is_by_analogy": true}, {"formula": "NaPuTe2", "space_group": "R-3m", "share_of_atoms": 0.5, "formation_energy_eV_per_atom": -1.364, "structure_is_from": "Alexandria"}], "energy_above_that_mixture_meV_per_atom": 1}, "notes_on_the_results": {"notes": ["Through its 6 Te, Na1 shares edges with 6 Na, 4 Ho and 2 Pu, and corners with 6 Pu. Through its 6 Te, Na2 shares edges with 6 Na, 2 Ho and 4 Pu, and corners with 6 Ho. Through its 6 Te, Ho shares edges with 6 Na, 2 Ho and 4 Pu, and corners with 6 Na. Through its 6 Te, Pu shares edges with 6 Na, 4 Ho and 2 Pu, and corners with 6 Na.", "The formation energy is relative to bcc Na, hcp Ho (taken without spin, though weak 5d moments would lower that metal by about 20 meV per atom in r²SCAN with 4f frozen), distorted δ-Pu (not its usual form, antiferromagnetic in r²SCAN+rVV10, unlike the real metal) and trigonal Te.", "Its gap is called direct or indirect in the zone of the magnetic cell, which is twice as large as the crystal's primitive cell and folds its bands. Spin–orbit coupling, which is left out, splits the 5f bands of plutonium, and may change the band gap markedly.", "A further run with spin–orbit coupling gave no result, since in it the electrons did not reach self-consistency."]}, "run_times": {"relaxation_and_ground_state": ["The learned potential PET-OMat, first guess at the structure, which DFT may not use (8 atoms): 7 s on 4 vCPUs (Intel Xeon).", "Our DFT code, r²SCAN+rVV10 single point, 4 runs (8 atoms, spin-polarised): from 99 s (36 k-points) to 2.5 min (80 k-points, light settings) on 4 vCPUs (Intel Xeon), summing to 8.8 min.", "Our DFT code, r²SCAN+rVV10 single point, 15 runs (spin-polarised): from 19 s (16 atoms, 40 k-points, light settings) to 12 min (32 atoms, 20 k-points, light settings) on 16 vCPUs, summing to 30 min.", "Our DFT code, r²SCAN+rVV10 relaxation, 2 runs (spin-polarised): 1.8 min (16 atoms, 48 k-points, 4 steps) and 2.7 min (8 atoms, 80 k-points, 6 steps) on 16 vCPUs.", "Our DFT code, r²SCAN+rVV10 single point with band energies, 2 runs (16 atoms, 72 k-points, spin-polarised): 70 s (bands at 69 k-points) and 2.4 min (bands at 23 k-points) on 16 vCPUs."]}}